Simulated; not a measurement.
{"formula": "Y2AuSi3", "space_group": "Fmmm", "property": "optical response and colour of a metal", "method": {"name": "r²SCAN", "program": "dft", "known_error": "In our tests on 21 metals, its reflectance near 633 nm missed the measured one by 4 percentage points in the median, but by 19 to 28 in copper, TiN and AuAl₂, and in an earlier test by 38 in VN."}, "notes": ["The spectrum is that of independent particles, without local fields or spin–orbit coupling. The free electrons' damping isn't calculated, but taken as 0.1 eV. The transitions between bands are smeared by 0.1 eV, and their lifetimes, which would smooth peaks and dips, are left out.", "A reflectance is a flat surface's at normal incidence, and the colour is that of its mirror reflection in daylight. They and ε are means over polarisations. The film is free-standing and has that mean ε, and the sunlight is AM1.5G. The sphere is far smaller than the wavelength, and a value for a range is a mean over photon energy.", "The lowest plasmon is taken as the first energy at which ε₁ rises through zero with an ε₂ under 2, or under 5 if that zero is sharp. The strongest peak of energy loss can lie far higher. Over 8 eV ε₁ often grazes zero, so the plasmon can be many eV wide, and another zero could have counted. Its energy hasn't been tested against measurement."], "values": {"unscreened_plasma_energy_of_free_electrons_eV": 2.96, "least_unscreened_plasma_energy_over_polarisations_eV": 2.86, "polarisation_of_plasmon_and_onset": "none, as they are those of the mean ε", "lowest_plasmon_eV": 15.6, "interband_onset_eV": null, "reflectance_percent": {"450 nm": 47, "550 nm": 52, "633 nm": 52, "650 nm": 52}, "permittivity_at_633_nm": {"ε1": 7.0, "ε2": 23}, "interband_ε2": {"0.5 eV": 40, "0.75 eV": 24, "1 eV": 19, "1.25 eV": 20, "1.5 eV": 17, "2 eV": 23, "3 eV": 15, "5 eV": 8.0}, "colour_CIELAB": {"L*": 77, "a*": -1, "b*": 5, "C*": 5}, "sunlight_absorbed_by_an_opaque_piece_percent": 49, "daylight_through_a_10_nm_film_percent": 21, "width_of_hyperbolic_range_eV": 0.0, "absorption_of_a_small_sphere_in_water_um2_per_um3": {"400 to 700 nm": 13, "700 to 1350 nm": 5.2}, "mean_interband_ε2_from_800_to_2500_nm": 22}, "structure": {"cell": {"a": 8.143, "b": 8.267, "c": 14.129}, "sites": [["Y", "8f", 0.25, 0.25, 0.25], ["Y", "8h", 0, 0.2433, 0], ["Au", "8i", 0, 0, 0.3331], ["Si", "8i", 0, 0, 0.1639], ["Si", "16n", 0.247, 0, 0.082]], "relaxed_in": "r²SCAN", "starting_structure": "a calculated one from the Open Quantum Materials Database"}, "ground_state": {"method": "r²SCAN", "program": "dft", "energy_above_hull_meV_per_atom": 0, "magnetic_order": "none"}, "notes_on_the_results": {"notes": ["The free electrons' plasma energy is 2.96 eV (3.0 along a, 2.9 along b and 3.0 along c). The mean ε₁ first rises through zero at 0.86 eV, but with an ε₂ of 21 that is too damped to count as a plasmon. The lowest zero that is sharp, or has little loss, is the plasmon at 15.60 eV.", "Up to 8 eV, the mean ε₂ of the transitions between bands has a local peak of 23 at 1.9 eV. It is already over 1 at 0.3 eV, the lowest energy that is looked at, so no onset is given. A clear window, in which it stays under 1 just above the plasmon, is looked for only where the plasmon lies under 5 eV.", "At 633 nm, depending on the polarisation, it reflects 53% along a, 51% along b and 54% along c, a contrast of 3 points.", "The absorption of a small sphere of it in water has no strong, clear peak between 0.5 and 5 eV, but rises to 62 μm² per μm³ by 5 eV. The sphere's plasmon needs ε₁ near −3.5 and a small ε₂.", "From 5.70 eV to 6.98 eV, ε₁ is negative for one polarisation and positive for another, and that is the widest of several such stretches. But to count as hyperbolic it has to be larger in size than ε₂ in both, and no such range is 0.05 eV wide. Within that stretch it comes nearest at 6.60 eV, where ε is −3.3 + 6.4i along a, 1.5 + 6.6i along b and −2.7 + 5.9i along c."]}, "run_times": {"this_property": ["r²SCAN single point with independent-particle optics (12 atoms, 243 k-points, 89 empty bands): 23 min on 4 vCPUs (AMD EPYC)."]}}